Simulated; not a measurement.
{"series": "on Si₀.₅Ge₀.₅(100)-(2×1), with one H on each dimer atom: SiH₂L₂ binds at Si–H and loses L as HL", "what_changes": "the ligand L", "about": "These values are gathered from the members' own records, and the series may have further members that aren't given here. A pair of members is compared in the methods that have both. The methods disagree on it if two put it in opposite orders, each by more than any stated margin, and it's otherwise too close to tell if one is within that margin. Signs are counted likewise. A percentage is null where the mean size is within the margin. Agreement between methods doesn't show that they're right.", "quantities": [{"quantity": "the largest rise on the whole way from the reactants to the products, any desorption included, in eV", "methods_and_checks": [{"for": ["Cl"], "about": "Plane-wave PAW DFT on slabs in the DFT code, with no zero-point terms. A learned potential proposed the structures, r²SCAN+rVV10 converged them, and any other method is a single point on those. This sort of step hasn't been checked against measurements. Where 17 of our saddles' energies from the gas were set against experiments, mostly for small molecules on silicon and metals, r²SCAN+rVV10 was off by 0.38 eV on average (70% of their mean size), and too low in 16. On the same structures the error was 0.30 eV (55%) in rev-vdW-DF2, 0.28 eV (51%) in RPBE. RPBE has no dispersion term, so can put a state that dispersion binds, as it does a large adsorbed molecule, far too high. The methods' agreement is therefore also counted without it. A value “on a cluster” is a hybrid's on the slab, corrected to the named method on a cluster that is cut from it, and so isn't independent of that hybrid's."}, {"for": ["NEt₂"], "about": "Plane-wave PAW DFT on slabs in the DFT code, with no zero-point terms. A learned potential proposed the structures, r²SCAN+rVV10 converged them, and any other method is a single point on those. This sort of step hasn't been checked against measurements. Where 17 of our saddles' energies from the gas were set against experiments, mostly for small molecules on silicon and metals, r²SCAN+rVV10 was off by 0.38 eV on average (70% of their mean size), and too low in 16. On the same structures the error was 0.30 eV (55%) in rev-vdW-DF2, 0.28 eV (51%) in RPBE. RPBE has no dispersion term, so can put a state that dispersion binds, as it does a large adsorbed molecule, far too high. The methods' agreement is therefore also counted without it."}], "members": [{"member": "Cl", "r²SCAN+rVV10": 1.85, "CCSD(T) on a cluster": 2.14, "HSE06-D3(BJ)": 1.84, "rev-vdW-DF2": 1.72, "RPBE": 2.29, "ωB97M-V": 2.1}, {"member": "NEt₂", "note": "Its own record lists a doubt. One of its bonds parts where no saddle was located, so its value may be too low.", "r²SCAN+rVV10": 1.0, "HSE06-D3(BJ)": 0.92, "rev-vdW-DF2": 0.93, "RPBE": 1.47, "ωB97M-V": 1.16}], "agreement": {"margin": 0.03, "all methods but CCSD(T) on a cluster and RPBE": {"on_each_member's_sign": {"agree": 2, "disagree": 0}, "on_each_pair's_order": {"agree": 1, "disagree": 0}}, "all methods": {"on_each_member's_sign": {"agree": 2, "disagree": 0}, "on_each_pair's_order": {"agree": 1, "disagree": 0}}, "HSE06-D3(BJ) against r²SCAN+rVV10": {"on_each_member's_sign": {"agree": 2, "disagree": 0}, "on_each_pair's_order": {"agree": 1, "disagree": 0}, "mean_difference": -0.045, "mean_absolute_difference_as_percent_of_the_mean_size": 3.2, "mean_absolute_difference_in_changes_between_members_as_percent_of_their_mean_size": 8.2}, "rev-vdW-DF2 against r²SCAN+rVV10": {"on_each_member's_sign": {"agree": 2, "disagree": 0}, "on_each_pair's_order": {"agree": 1, "disagree": 0}, "mean_difference": -0.1, "mean_absolute_difference_as_percent_of_the_mean_size": 7.0, "mean_absolute_difference_in_changes_between_members_as_percent_of_their_mean_size": 7.1}, "ωB97M-V against r²SCAN+rVV10": {"on_each_member's_sign": {"agree": 2, "disagree": 0}, "on_each_pair's_order": {"agree": 1, "disagree": 0}, "mean_difference": 0.205, "mean_absolute_difference_as_percent_of_the_mean_size": 14.4, "mean_absolute_difference_in_changes_between_members_as_percent_of_their_mean_size": 10.6}, "RPBE against r²SCAN+rVV10": {"on_each_member's_sign": {"agree": 2, "disagree": 0}, "on_each_pair's_order": {"agree": 1, "disagree": 0}, "mean_difference": 0.455, "mean_absolute_difference_as_percent_of_the_mean_size": 31.9, "mean_absolute_difference_in_changes_between_members_as_percent_of_their_mean_size": 3.5}}}, {"quantity": "the adsorption energy, in eV", "methods_and_checks": [{"for": ["Cl"], "about": "Plane-wave PAW DFT on slabs in the DFT code, with no zero-point terms. A learned potential proposed the structures, r²SCAN+rVV10 converged them, and any other method is a single point on those. This sort of step hasn't been checked against measurements. Where 17 of our saddles' energies from the gas were set against experiments, mostly for small molecules on silicon and metals, r²SCAN+rVV10 was off by 0.38 eV on average (70% of their mean size), and too low in 16. On the same structures the error was 0.30 eV (55%) in rev-vdW-DF2, 0.28 eV (51%) in RPBE. RPBE has no dispersion term, so can put a state that dispersion binds, as it does a large adsorbed molecule, far too high. The methods' agreement is therefore also counted without it. A value “on a cluster” is a hybrid's on the slab, corrected to the named method on a cluster that is cut from it, and so isn't independent of that hybrid's."}, {"for": ["NEt₂"], "about": "Plane-wave PAW DFT on slabs in the DFT code, with no zero-point terms. A learned potential proposed the structures, r²SCAN+rVV10 converged them, and any other method is a single point on those. This sort of step hasn't been checked against measurements. Where 17 of our saddles' energies from the gas were set against experiments, mostly for small molecules on silicon and metals, r²SCAN+rVV10 was off by 0.38 eV on average (70% of their mean size), and too low in 16. On the same structures the error was 0.30 eV (55%) in rev-vdW-DF2, 0.28 eV (51%) in RPBE. RPBE has no dispersion term, so can put a state that dispersion binds, as it does a large adsorbed molecule, far too high. The methods' agreement is therefore also counted without it."}], "members": [{"member": "Cl", "r²SCAN+rVV10": -0.29, "CCSD(T) on a cluster": -0.36, "HSE06-D3(BJ)": -0.43, "rev-vdW-DF2": -0.27, "RPBE": 0.27, "ωB97M-V": -0.37}, {"member": "NEt₂", "note": "Its own record lists a doubt.", "r²SCAN+rVV10": -0.62, "HSE06-D3(BJ)": -0.82, "rev-vdW-DF2": -0.61, "RPBE": 0.49, "ωB97M-V": -0.8}], "agreement": {"margin": 0.03, "all methods but CCSD(T) on a cluster and RPBE": {"on_each_member's_sign": {"agree": 2, "disagree": 0}, "on_each_pair's_order": {"agree": 1, "disagree": 0}}, "all methods": {"on_each_member's_sign": {"agree": 0, "disagree": 2}, "on_each_pair's_order": {"agree": 0, "disagree": 1}}, "HSE06-D3(BJ) against r²SCAN+rVV10": {"on_each_member's_sign": {"agree": 2, "disagree": 0}, "on_each_pair's_order": {"agree": 1, "disagree": 0}, "mean_difference": -0.17, "mean_absolute_difference_as_percent_of_the_mean_size": 37.4, "mean_absolute_difference_in_changes_between_members_as_percent_of_their_mean_size": 18.2}, "rev-vdW-DF2 against r²SCAN+rVV10": {"on_each_member's_sign": {"agree": 2, "disagree": 0}, "on_each_pair's_order": {"agree": 1, "disagree": 0}, "mean_difference": 0.015, "mean_absolute_difference_as_percent_of_the_mean_size": 3.3, "mean_absolute_difference_in_changes_between_members_as_percent_of_their_mean_size": 3.0}, "ωB97M-V against r²SCAN+rVV10": {"on_each_member's_sign": {"agree": 2, "disagree": 0}, "on_each_pair's_order": {"agree": 1, "disagree": 0}, "mean_difference": -0.13, "mean_absolute_difference_as_percent_of_the_mean_size": 28.6, "mean_absolute_difference_in_changes_between_members_as_percent_of_their_mean_size": 30.3}, "RPBE against r²SCAN+rVV10": {"on_each_member's_sign": {"agree": 0, "disagree": 2}, "on_each_pair's_order": {"agree": 0, "disagree": 1}, "mean_difference": 0.835, "mean_absolute_difference_as_percent_of_the_mean_size": 183.5, "mean_absolute_difference_in_changes_between_members_as_percent_of_their_mean_size": 166.7}}}, {"quantity": "the reaction energy, in eV", "methods_and_checks": [{"for": ["Cl"], "about": "Plane-wave PAW DFT on slabs in the DFT code, with no zero-point terms. A learned potential proposed the structures, r²SCAN+rVV10 converged them, and any other method is a single point on those. This sort of step hasn't been checked against measurements. Where 17 of our saddles' energies from the gas were set against experiments, mostly for small molecules on silicon and metals, r²SCAN+rVV10 was off by 0.38 eV on average (70% of their mean size), and too low in 16. On the same structures the error was 0.30 eV (55%) in rev-vdW-DF2, 0.28 eV (51%) in RPBE. RPBE has no dispersion term, so can put a state that dispersion binds, as it does a large adsorbed molecule, far too high. The methods' agreement is therefore also counted without it. A value “on a cluster” is a hybrid's on the slab, corrected to the named method on a cluster that is cut from it, and so isn't independent of that hybrid's."}, {"for": ["NEt₂"], "about": "Plane-wave PAW DFT on slabs in the DFT code, with no zero-point terms. A learned potential proposed the structures, r²SCAN+rVV10 converged them, and any other method is a single point on those. This sort of step hasn't been checked against measurements. Where 17 of our saddles' energies from the gas were set against experiments, mostly for small molecules on silicon and metals, r²SCAN+rVV10 was off by 0.38 eV on average (70% of their mean size), and too low in 16. On the same structures the error was 0.30 eV (55%) in rev-vdW-DF2, 0.28 eV (51%) in RPBE. RPBE has no dispersion term, so can put a state that dispersion binds, as it does a large adsorbed molecule, far too high. The methods' agreement is therefore also counted without it."}], "members": [{"member": "Cl", "r²SCAN+rVV10": 0.65, "CCSD(T) on a cluster": 0.6, "HSE06-D3(BJ)": 0.43, "rev-vdW-DF2": 0.57, "RPBE": 0.8, "ωB97M-V": 0.66}, {"member": "NEt₂", "note": "Its own record lists a doubt.", "r²SCAN+rVV10": 0.06, "HSE06-D3(BJ)": -0.18, "rev-vdW-DF2": 0.01, "RPBE": 0.27, "ωB97M-V": 0.09}], "agreement": {"margin": 0.03, "all methods but CCSD(T) on a cluster and RPBE": {"on_each_member's_sign": {"agree": 1, "disagree": 1}, "on_each_pair's_order": {"agree": 1, "disagree": 0}}, "all methods": {"on_each_member's_sign": {"agree": 1, "disagree": 1}, "on_each_pair's_order": {"agree": 1, "disagree": 0}}, "HSE06-D3(BJ) against r²SCAN+rVV10": {"on_each_member's_sign": {"agree": 1, "disagree": 1}, "on_each_pair's_order": {"agree": 1, "disagree": 0}, "mean_difference": -0.23, "mean_absolute_difference_as_percent_of_the_mean_size": 64.8, "mean_absolute_difference_in_changes_between_members_as_percent_of_their_mean_size": 3.4}, "rev-vdW-DF2 against r²SCAN+rVV10": {"on_each_member's_sign": {"agree": 1, "disagree": 0, "too_close_to_tell": 1}, "on_each_pair's_order": {"agree": 1, "disagree": 0}, "mean_difference": -0.065, "mean_absolute_difference_as_percent_of_the_mean_size": 18.3, "mean_absolute_difference_in_changes_between_members_as_percent_of_their_mean_size": 5.1}, "ωB97M-V against r²SCAN+rVV10": {"on_each_member's_sign": {"agree": 2, "disagree": 0}, "on_each_pair's_order": {"agree": 1, "disagree": 0}, "mean_difference": 0.02, "mean_absolute_difference_as_percent_of_the_mean_size": 5.6, "mean_absolute_difference_in_changes_between_members_as_percent_of_their_mean_size": 3.4}, "RPBE against r²SCAN+rVV10": {"on_each_member's_sign": {"agree": 2, "disagree": 0}, "on_each_pair's_order": {"agree": 1, "disagree": 0}, "mean_difference": 0.18, "mean_absolute_difference_as_percent_of_the_mean_size": 50.7, "mean_absolute_difference_in_changes_between_members_as_percent_of_their_mean_size": 10.2}}}]}